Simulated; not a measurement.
{"formula": "Cs2AlP3O10", "space_group": "P2_1/c", "property": "elastic stiffness", "method": {"name": "r²SCAN, from the stresses under strains of about 1% with the atoms relaxed, at 0 K", "program": "dft", "known_error": "In our tests of r²SCAN on semiconductors and insulators without moments, the bulk modulus was typically 6% from the measured one (167 crystals), and the shear modulus 4%, mostly too high (57)."}, "notes": ["The constants are the independent ones, in Voigt's notation, with x along a and y in the plane of a and b.", "The first three moduli are a polycrystal's, as Hill's means of Reuss's and Voigt's bounds, and they give the sound speeds and the Debye temperature. The hydrostatic bulk modulus is a single crystal's, in the limit of zero pressure. The minimum conductivity is Cahill's estimate of what vibrations alone would carry in the same solid fully disordered, at high temperature, and isn't the crystal's.", "An elastically stable crystal can still have unstable vibrations.", "The remaining notes are on the crystal's structure and ground state.", "The gap in r²SCAN is typically 20 to 30% too narrow, by our tests."], "structure": {"cell": {"a": 12.343, "b": 9.024, "c": 9.446, "beta": 94.89}, "sites": [["Cs", "4e", 0.0409, 0.1078, 0.24], ["Cs", "4e", 0.3549, 0.1218, 0.9968], ["Al", "4e", 0.3527, 0.6493, 0.8545], ["P", "4e", 0.1957, 0.7108, 0.5662], ["P", "4e", 0.2406, 0.0304, 0.5757], ["P", "4e", 0.4515, 0.5827, 0.1778], ["O", "4e", 0.0829, 0.6513, 0.5497], ["O", "4e", 0.1749, 0.161, 0.6079], ["O", "4e", 0.1823, 0.6163, 0.1205], ["O", "4e", 0.2522, 0.7205, 0.4294], ["O", "4e", 0.2687, 0.6353, 0.6824], ["O", "4e", 0.2723, 0.0146, 0.4255], ["O", "4e", 0.3515, 0.0362, 0.6782], ["O", "4e", 0.4361, 0.6899, 0.2978], ["O", "4e", 0.4437, 0.6531, 0.0323], ["O", "4e", 0.4483, 0.5089, 0.7828]], "relaxed_in": "r²SCAN", "starting_structure": "a measured one from the Crystallography Open Database"}, "values": {"bulk_modulus_GPa": 30.9, "shear_modulus_GPa": 17.7, "young_modulus_GPa": 44.6, "poisson_ratio": 0.26, "elastically_stable": true, "elastic_constants_GPa": {"C11": 46.3, "C12": 21.2, "C13": 16.3, "C22": 40.7, "C23": 24.4, "C33": 89.8, "C44": 20.2, "C55": 23.4, "C66": 15.1, "C15": -3.8, "C25": -10.9, "C35": -2.5, "C46": -2.8}, "density_g_per_cm3": 3.46, "hydrostatic_bulk_modulus_GPa": 28.4, "bulk_modulus_bounds_GPa": [28.4, 33.4], "shear_modulus_bounds_GPa": [16.0, 19.4], "universal_anisotropy_index": 1.2, "bulk_over_shear_modulus": 1.74, "young_moduli_along_x_y_z_GPa": [34.9, 24.1, 74.1], "linear_compressibilities_along_x_y_z_per_TPa": [12.6, 18.5, 4.13], "longitudinal_sound_speed_km_per_s": 3.97, "transverse_sound_speed_km_per_s": 2.26, "mean_sound_speed_km_per_s": 2.52, "debye_temperature_K": 295, "minimum_lattice_thermal_conductivity_W_per_m_K": 0.73}, "ground_state": {"method": "r²SCAN", "program": "dft", "energy_above_hull_meV_per_atom": 0, "magnetic_order": "none"}, "run_times": {"this_property": ["r²SCAN relaxation in a fixed cell for the elastic constants, 9 runs (64 atoms, 24 k-points): from 37 s (4 steps) to 2.5 min (7 steps) on 16 vCPUs (Intel Xeon), summing to 13 min."]}}